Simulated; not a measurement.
{"formula": "Ga4Sb3As", "space_group": "P-43m", "property": "band gap under pressure", "method": {"name": "r²SCAN+rVV10, from cells of slightly less and more volume with the shape and atoms relaxed, at 0 K", "program": "dft", "known_error": "In our tests of r²SCAN on nine mostly stiff crystals without moments, the gap's dE/d ln V was on average 1.0 eV from the measured one and its dE/dP 7 meV per GPa, though a soft crystal's error per GPa can be many times that."}, "notes": ["The remaining notes are on the crystal's structure and ground state.", "With spin–orbit coupling a gap in r²SCAN+rVV10 is usually too narrow, so it needn't be nearer the real one than the gap without."], "caution": "Some of these results are doubtful; see the notes after them.", "values": {"gap_slope_with_pressure_meV_per_GPa": 25.4, "gap_slope_with_log_volume_eV": -1.51, "least_direct_gap_slope_with_log_volume_eV": -5.59, "hydrostatic_bulk_modulus_GPa": 59.4}, "structure": {"cell": {"a": 5.993}, "sites": [["Ga", "4e", 0.241, 0.241, 0.241], ["Sb", "3c", 0, 0.5, 0.5], ["As", "1a", 0, 0, 0]], "relaxed_in": "r²SCAN+rVV10", "starting_structure": "an ordered model of a disordered alloy, made by putting other elements into a structure from the Materials Project or the Crystallography Open Database and relaxing it with the learned potential PET-OMat"}, "ground_state": {"method": "r²SCAN+rVV10", "program": "dft", "energy_above_hull_meV_per_atom": 24, "band_gap_eV": 0.12, "band_gap_with_spin_orbit_eV": 0.0, "magnetic_order": "none"}, "notes_on_the_results": {"notes": ["With 1% less and more volume (steps of 0.01 in ln V), and the shape and atoms relaxed, the pressure changes by +0.61 and −0.58 GPa, which is a bulk modulus of 59.4 GPa.", "The r²SCAN+rVV10 gap changes by +15 meV when squeezed and by −15 meV when stretched, so dE/d ln V is −1.51 eV and dE/dP is 25.4 meV per GPa.", "The least direct gap changes by +55 meV when squeezed and by −57 meV when stretched, so its dE/d ln V is −5.59 eV and its dE/dP is 94.2 meV per GPa.", "Spin–orbit coupling closes the gap in r²SCAN+rVV10, so these values, which leave it out, may be far off.", "The remaining notes are on the crystal's structure and ground state.", "In r²SCAN+rVV10, a gap as narrow as this crystal's is often half the real one, or less."]}, "run_times": {"this_property": ["r²SCAN+rVV10 relaxation in a fixed cell, 3 runs (8 atoms, 256 k-points): from 5 s (1 step) to 8 s (2 steps) on 16 vCPUs (AMD EPYC), summing to 18 s.", "r²SCAN+rVV10 single point with band energies, 2 runs (8 atoms): 14 s (108 k-points, bands at 51 k-points) and 14 s (5×5×5 k-mesh, bands at 36 k-points) on 4 vCPUs.", "Together these used 6.7 vCPU-minutes."]}}